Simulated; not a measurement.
{"formula": "ScCrSi", "space_group": "Pnma", "property": "magnetic ground state among collinear orders", "method": {"name": "r²SCAN", "program": "dft", "known_error": "On metals of V to Ni other than oxides and halides in our tests, it told rightly whether a magnet has a net moment or is an antiferromagnet in 82 of 96, made strong magnets' net moments 14% too large on average, and gave moments to 13 of 22 that have no magnetic order. Its competing phases and elements may have used any of our builds. Put on one zero, their energies agreed within 0.13 meV per atom in nine of ten, but about one magnetic run in fifty ended in another state."}, "notes": ["The moments are spins alone, and a site's is that within a sphere whose radius is about 0.4 of its atom's shortest bond.", "r²SCAN puts the magnetic metals Cr, Fe and Co too low in energy beside many of their compounds, so one that has been made can seem unstable, most of all where that element is among its competing phases.", "Plain r²SCAN's moments in the antiferromagnetic metals that we tested were about right where the measured ones are large, but 1 to 2 μB too high where those are about 2 μB or less. Plain r²SCAN also gives moments, small or large, to many metals that have no magnetic order.", "r²SCAN's large moments on Cr made several metals' volumes over 5% too large in our tests."], "caution": "Some of these results are doubtful; see the notes after them.", "values": {"magnetic_order": "antiferromagnetic", "kind_of_order_is_decided_in_this_method": true, "net_moment_μB_per_formula_unit": 0.0, "site_moments_μB": {"Cr": [3.09, -3.09]}, "list_of_orders": [{"order": "the ground state's order (spins opposed in all of the Cr–Cr pairs at 2.73 Å and none at 4.52 Å)", "energy_meV_per_magnetic_atom": -318}, {"order": "spins opposed in all of the Cr–Cr pairs at 2.73 Å and all at 4.52 Å", "energy_meV_per_magnetic_atom": -294}, {"order": "spins opposed in all of the Cr–Cr pairs at 2.73 Å and half at 4.52 Å", "energy_meV_per_magnetic_atom": -278}, {"order": "spins opposed in none of the Cr–Cr pairs at 2.73 Å and half at 4.52 Å", "energy_meV_per_magnetic_atom": -37}, {"order": "parallel spins", "energy_meV_per_magnetic_atom": 0}]}, "structure": {"cell": {"a": 6.71, "b": 3.908, "c": 7.79}, "sites": [["Sc", "4c", 0.0356, 0.25, 0.1795], ["Cr", "4c", 0.1269, 0.25, 0.5556], ["Si", "4c", 0.2567, 0.25, 0.8704]], "relaxed_in": "r²SCAN", "starting_structure": "a calculated one from the Alexandria database"}, "ground_state": {"method": "r²SCAN", "program": "dft", "energy_above_hull_meV_per_atom": 20}, "notes_on_the_results": {"notes": ["By their coarse meshes of k-points, the list's energies can be several meV off.", "The crystal lies 20 meV per atom above another structure of this formula, one from our own calculations in space group P4/nmm.", "Spins are opposed in all of the Cr–Cr pairs at 2.73 Å and in none at 3.91 Å. The spins form alternating (010) layers, 2.0 Å apart.", "This is the lowest state found from 29 collinear starts. The list's distances and energies, per Cr, are from rougher runs with fewer k-points, on one structure close to the final one. With the two compared states relaxed and with the full k-points, this state lies 223 meV per Cr below parallel spins. The list leaves out further states, from +22 up."]}}